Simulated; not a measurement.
{"formula": "CuAuAl2Se4", "space_group": "I-42m", "property": "refractive index and optical absorption", "method": {"name": "r²SCAN by independent particles, moved to HSE06's gap, without excitons, local fields, phonons or spin–orbit coupling", "program": "dft", "known_error": "In our tests on 54 crystals with direct gaps over 1.2 eV, it missed the refractive index measured below the gap by 3% on average, while Abbe numbers were about a quarter too high, and absorption near the edge was often only half the measured."}, "notes": ["If p, d or f levels of Au form a band edge, spin–orbit coupling mixes them, which can shrink the spread between polarisations.", "The onsets share the error of HSE06's gap. In our tests on 80 compounds of Cu or Ag, HSE06 missed the measured gap by 0.35 eV on average, and was usually too narrow.", "The remaining notes are on the crystal's structure and ground state.", "r²SCAN puts Cu's and Ag's filled d levels too high, so such a compound's gap is typically 0.6 to 1.1 eV too narrow, and can close."], "caution": "Some of these results are doubtful; see the notes after them.", "structure": {"cell": {"a": 5.612, "c": 11.615}, "sites": [["Cu", "2a", 0, 0, 0], ["Au", "2b", 0, 0, 0.5], ["Al", "4d", 0, 0.5, 0.25], ["Se", "8i", 0.2354, 0.2354, 0.1308]], "relaxed_in": "r²SCAN", "starting_structure": "a calculated one from the Alexandria database"}, "values": {"refractive_index_at_long_wavelengths": 2.66, "electronic_permittivity": 7.08, "refractive_index_at_589_nm": 2.85, "refractive_index_at_589_nm_by_polarisation": {"across c": 2.77, "along c": 3.02}, "birefringence_at_long_wavelengths": 0.052, "birefringence_at_589_nm": 0.255, "abbe_number": null, "onset_of_direct_absorption_at_1_per_μm_eV": 1.39, "onset_above_band_gap_eV": 0.03, "onset_of_direct_absorption_at_10_per_μm_eV": 2.81, "direct_absorption_at_589_nm_per_μm": 3.4, "efficiency_of_an_ideal_solar_cell_0.5_μm_thick_by_direct_absorption_percent": 30.8}, "ground_state": {"method": "r²SCAN", "program": "dft", "energy_above_hull_meV_per_atom": 83, "magnetic_order": "none"}, "notes_on_the_results": {"notes": ["Every transition is moved up by 0.63 eV, which makes the least direct gap 1.35 eV, as in HSE06. That is also its band gap.", "The transition across r²SCAN's least direct gap, at Γ, is allowed: its Kane energy 2|p|²/m is 3.28 eV, as a mean over polarisations (4.9 across c and 0.00 along c). That is summed over the 2 transitions within about 0.03 eV of the lowest.", "Some polarisation reaches 1 per μm at 1.37 eV, and at 1.92 eV all of them do, a spread of 0.56 eV. By axis, it is first reached at 1.37 eV across c and 1.92 eV along c.", "Up to 8 eV, the mean ε₂, smoothed by 0.1 eV, has peaks of 8.3 at 5.2 eV and 10 at 7.3 eV.", "Light of 589 nm lies above the direct gap, so the index there is the real part of a complex one, which we haven't tested and which can change fast with the wavelength. The mean index rises by 0.1267 from 656 to 486 nm, for an Abbe number of 14.7, which doesn't count, since the crystal absorbs at or near those wavelengths.", "Sunlight (AM1.5G) offers 34.6 mA/cm² above the band gap of 1.35 eV, of which a film 500 nm thick on a mirror, with no reflection at its front, absorbs 31.8. With only the radiative loss of a perfect absorber with that gap, a film's efficiency would be 30.8%.", "Spin–orbit coupling, which is left out, narrows the least direct gap by 0.06 eV, and may move the onsets by as much."]}, "run_times": {"this_property": ["HSE06 single point with band energies (8 atoms, 75 k-points, bands at 2 k-points): 20 s on 16 vCPUs (AMD EPYC).", "r²SCAN single point with independent-particle optics (8 atoms, 200 k-points, 100-point k-mesh for the optics, 89 bands, k·p interpolation between the k-points): 40 s on 4 vCPUs (AMD EPYC).", "r²SCAN single point with independent-particle optics (8 atoms, 200 k-points, 1 k-point for the optics, 13 empty bands): 24 s on 4 vCPUs (AMD EPYC).", "Together these used 9.6 vCPU-minutes."]}}